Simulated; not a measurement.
{"formula": "Sc3CoIn3Sn2", "space_group": "P-62m", "property": "orbital make-up of the electronic states", "method": {"name": "r²SCAN, with Löwdin's projections of the states", "program": "our DFT code", "known_error": "In our tests on 61 crystals, our DFT code and VASP agreed within 0.05 eV on a centre and 1 point on a share nine times in ten, but another choice of orbitals often changes a share by 10 to 60% of itself, and typically moves a centre by 0.1 eV, or by 0.3 for an early metal's d and 0.7 for a metal's p."}, "notes": ["Our DFT code projects the states on free atoms' orbitals, made orthogonal by Löwdin's method, and our own script averages over energy, so counts and shares are approximate.", "A shell's centre is the mean energy of the middle 80% of its filled states, over all its element's atoms, and its marks are the means around their 10% and 90% points. Its count includes its share of the bonds, so a formally empty shell has one too.", "Energies are from the Fermi level, and states are counted down to −12 eV, or −17 for Sc 3d, In 5s, In 5p, Sn 5s and Sn 5p. A shell may have gaps between its marks, so its centre is a mean and needn't be a level. Weight in a distant band can pull a mark far out, and the centre too.", "Densities of states are of both spins, and are converged to about 5%, except beside narrow peaks and in dips. Those at the Fermi level are averaged over about 0.1 eV, so beside a steep edge they take in its tail.", "The rest of the states lies in shells that aren't named, such as most elements' outer s, or in no orbital, as between the atoms. Most metals' empty p shells aren't projected on, so their neighbours' counts and shares take in part of that weight.", "The d shell of Sc is wide enough to take in part of the neighbours' states, so its weight in the filled states and at the Fermi level can be too high.", "These states are calculated without spin–orbit coupling, which would split In 5p and Sn 5p.", "The remaining notes are on the crystal's structure and ground state.", "r²SCAN puts the magnetic metals Cr, Fe and Co too low in energy beside many of their compounds, so one that has been made can seem unstable, most of all where that element is among its competing phases."], "caution": "The crystal's structure or ground state is in some doubt; see the notes after the results.", "structure": {"cell": {"a": 7.362, "c": 4.123}, "sites": [["Sc", "3f", 0.3761, 0, 0], ["Co", "1a", 0, 0, 0], ["In", "3g", 0.7637, 0, 0.5], ["Sn", "2d", "1/3", "2/3", 0.5]], "relaxed_in": "r²SCAN", "starting_structure": "a guess, made by putting other elements into a known structure and scaling its cell"}, "values": {"filled_shells": {"Sc 3d": {"electrons_per_atom": 1.9, "centre_eV": -1.91, "lower_mark_eV": -5.5, "upper_mark_eV": -0.4}, "Co 3d": {"electrons_per_atom": 7.9, "centre_eV": -1.91, "lower_mark_eV": -3.0, "upper_mark_eV": -1.0}, "In 5s": {"electrons_per_atom": 1.1, "centre_eV": -6.42, "lower_mark_eV": -9.6, "upper_mark_eV": -2.2}, "In 5p": {"electrons_per_atom": 2.3, "centre_eV": -3.68, "lower_mark_eV": -8.3, "upper_mark_eV": -1.1}, "Sn 5s": {"electrons_per_atom": 1.3, "centre_eV": -8.18, "lower_mark_eV": -9.9, "upper_mark_eV": -4.0}, "Sn 5p": {"electrons_per_atom": 3.1, "centre_eV": -3.07, "lower_mark_eV": -6.5, "upper_mark_eV": -1.1}}, "states_at_the_fermi_level_per_eV_per_atom": 0.34, "mean_states_per_eV_per_atom_in_ranges_from_the_fermi_level": {"−1.5 to 0 eV": 0.58, "−0.3 to 0 eV": 0.28, "0 to 0.3 eV": 0.55, "0 to 1.5 eV": 0.76}, "shares_at_the_fermi_level_percent": {"Sc 3d": 62, "In 5p": 12, "Co 3d": 11, "Sn 5p": 6, "In 5s": 2, "Sn 5s": 1, "the rest": 6}, "states_at_the_fermi_level_per_eV_per_atom_of_its_element": {"Sc 3d": 0.63, "Co 3d": 0.34, "In 5s": 0.023, "In 5p": 0.13, "Sn 5s": 0.01, "Sn 5p": 0.094}}, "ground_state": {"method": "r²SCAN", "program": "our DFT code", "energy_above_hull_meV_per_atom": 55, "magnetic_order": "antiferromagnetic"}, "notes_on_the_results": {"notes": ["Within 1.5 eV of the Fermi level the density of states, per eV and atom and averaged over about 0.1 eV, is highest (1.29) at the upper end of that range. Within 1.5 eV of the Fermi level it is lowest (0.20) at −0.45 eV.", "The remaining notes are on the crystal's structure and ground state.", "Only some starts reach its moments, and DFT often gives such a metal moments that the real one lacks, so this one's may not be real."]}, "run_times": {"this_property": ["Our DFT code, r²SCAN single point with density of states (18 atoms, 180 k-points, 968-point k-mesh for the density of states, spin-polarised): 88 s on 16 vCPUs (AMD EPYC)."]}}